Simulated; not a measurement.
{"formula": "Zn3MnS4", "space_group": "Pmn2_1", "property": "orbital make-up of the electronic states", "method": {"name": "r²SCAN, with Löwdin's projections of the states", "program": "our DFT code", "known_error": "In our tests on 61 crystals, our DFT code and VASP agreed within 0.05 eV on a centre and 1 point on a share nine times in ten, but another choice of orbitals often changes a share by 10 to 60% of itself, and typically moves a centre by 0.1 eV, or by 0.3 for an early metal's d and 0.7 for a metal's p."}, "notes": ["Our DFT code projects the states on free atoms' orbitals, made orthogonal by Löwdin's method, and our own script averages over energy, so counts and shares are approximate.", "A shell's centre is the mean energy of the middle 80% of its filled states, over all its element's atoms, and its marks are the means around their 10% and 90% points. Its count includes its share of the bonds, so a formally empty shell has one too.", "In our tests against measurement (in arXiv:1505.05245 and arXiv:2007.11150), r²SCAN put the d states of Zn and Cd 1.6 to 3.2 eV too high.", "Energies are from the valence-band top, and states are counted down to −12 eV, or −17 for Zn 3d and S 3p. A shell may have gaps between its marks, so its centre is a mean and needn't be a level. Weight in a distant band can pull a mark far out, and the centre too.", "The shares of the highest filled and the lowest empty state are means over any states that are degenerate with them. Those within 0.3 eV can differ, since a flatter band nearby can outweigh that state.", "The rest of the states lies in shells that aren't named, such as most elements' outer s, or in no orbital, as between the atoms. At the lowest empty state it is so large that the named shells are a poor description. Most metals' empty p shells aren't projected on, so their neighbours' counts and shares take in part of that weight.", "The remaining notes are on the crystal's structure and ground state.", "r²SCAN can choose the wrong magnetic order, or give one to a crystal that really has none."], "caution": "The crystal's structure or ground state is in some doubt; see the notes after the results.", "structure": {"cell": {"a": 7.827, "b": 6.771, "c": 6.309}, "sites": [["Zn", "2a", 0, 0.1745, 0], ["Zn", "4b", 0.2466, 0.3374, 0.5005], ["Mn", "2a", 0, 0.8361, 0.3416], ["S", "2a", 0, 0.1873, 0.3742], ["S", "2a", 0, 0.8364, 0.924], ["S", "4b", 0.2381, 0.3409, 0.8743]], "relaxed_in": "r²SCAN", "starting_structure": "a calculated one from the Alexandria database"}, "values": {"filled_shells": {"Zn 3d": {"electrons_per_atom": 10.0, "centre_eV": -6.33, "lower_mark_eV": -6.6, "upper_mark_eV": -5.4}, "Mn 3d": {"electrons_per_atom": 5.3, "centre_eV": -2.34, "lower_mark_eV": -3.8, "upper_mark_eV": -0.5}, "S 3p": {"electrons_per_atom": 5.2, "centre_eV": -2.69, "lower_mark_eV": -5.6, "upper_mark_eV": -0.8}}, "shares_within_0.3_eV_of_the_valence_band_top_percent": {"S 3p": 70, "Mn 3d": 23, "Zn 3d": 4, "the rest": 3}, "shares_within_0.3_eV_of_the_conduction_band_bottom_percent": {"Mn 3d": 62, "S 3p": 7, "the rest": 31}, "shares_of_the_highest_filled_state_percent": {"S 3p": 77, "Mn 3d": 16, "Zn 3d": 4, "the rest": 2}, "shares_of_the_lowest_empty_state_percent": {"Mn 3d": 4, "S 3p": 4, "the rest": 92}}, "ground_state": {"method": "r²SCAN", "program": "our DFT code", "energy_above_hull_meV_per_atom": 78, "magnetic_order": "antiferromagnetic"}, "notes_on_the_results": {"notes": ["The remaining notes are on the crystal's structure and ground state.", "Another structure of this formula, one from the Materials Project in space group P3m1, lies 67 meV per atom below the crystal.", "Without a U, the gap in r²SCAN of a compound with moments on an open d shell can be several times too narrow."]}, "run_times": {"this_property": ["Our DFT code, r²SCAN single point with density of states (32 atoms, 36 k-points, 288-point k-mesh for the density of states, spin-polarised): 13 min on 16 vCPUs (Intel Xeon)."]}}